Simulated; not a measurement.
{"formula": "Sc2CuN", "space_group": "Cmcm", "property": "relaxed structure and formation energy", "method": {"name": "r²SCAN", "program": "dft", "known_error": "On compounds other than oxides and halides in our tests, it missed measured formation enthalpies by 0.06 eV per atom and volumes by 1.6% on average. Its competing phases and elements may have used any of our builds. Put on one zero, their energies agreed within 0.13 meV per atom in nine of ten, but about one magnetic run in fifty ended in another state."}, "notes": ["A learned potential took the relaxation's first steps, and DFT finished it. No distortion of lower symmetry was looked for, except any that an order of spins or orbitals brings, so the crystal may be unstable against one.", "The hull is built from a list of measured and predicted phases of these elements, in the same method. Most of those were relaxed by a learned potential and then loosely by DFT, which in a few left the potential's cell as it was.", "In our tests the cohesive energies of 22 transition metals missed by 0.4 eV per atom on average, and a compound carries its elements' errors in proportion.", "The states at the Fermi level are averaged over about 0.1 eV.", "A label such as Sc1 counts that element's sites, in the structure's order.", "The formation energy is relative to hcp Sc (ferromagnetic in r²SCAN, unlike the real metal; the moments lower that metal by about 40 meV per Sc atom), fcc Cu and N₂ molecules.", "Our list of phases has no other structure of this formula, so none was compared."], "values": {"formation_energy_eV_per_atom": -1.13, "energy_above_hull_meV_per_atom": 94, "cohesive_energy_eV_per_atom": 5.31, "band_gap_eV": 0.0, "states_at_fermi_level_per_eV_per_atom": 0.57, "unenhanced_sommerfeld_coefficient_mJ_per_K2_per_mol_of_atoms": 1.34, "density_g_per_cm3": 4.84, "volume_Å3_per_atom": 14.37, "magnetic_order": "none", "dimensions_of_bonding": 3, "is_polar": false, "nearest_neighbours_Å": {"Sc–N": 2.18, "Cu–Cu": 2.55}, "neighbours": {"Sc1": "2 N at 2.32 Å (87° apart), 6 Cu (2 at 2.66 and 4 at 2.90 Å) and 7 Sc (1 at 3.17, 2 at 3.20 and 4 at 3.30 Å)", "Sc2": "4 N (2 at 2.18 and 2 at 2.24 Å), 1 Cu at 2.73 Å and 11 Sc at 3.06 to 3.30 Å", "Cu": "4 Cu (2 at 2.55 and 2 at 3.20 Å) and 7 Sc (2 at 2.66, 1 at 2.73 and 4 at 2.90 Å)", "N": "6 Sc (2 at 2.18, 2 at 2.24 and 2 at 2.32 Å) [NSc₆ octahedron, angles 87 to 94°]"}, "lowest_mixture_of_other_formulas": [{"formula": "ScCu", "space_group": "Pm-3m", "share_of_atoms": 0.5, "formation_energy_eV_per_atom": -0.27, "structure_is_from": "the Materials Project"}, {"formula": "ScN", "space_group": "Fm-3m", "share_of_atoms": 0.5, "formation_energy_eV_per_atom": -2.18, "structure_is_from": "the Materials Project"}], "energy_above_that_mixture_meV_per_atom": 94}, "structure": {"cell": {"a": 3.195, "b": 16.061, "c": 4.479}, "sites": [["Sc", "4c", 0, 0.0946, 0.25], ["Sc", "4c", 0, 0.2919, 0.25], ["Cu", "4c", 0, 0.462, 0.25], ["N", "4c", 0, 0.6993, 0.25]], "relaxed_in": "r²SCAN", "before_relaxation": {"source": "a calculated one from the Alexandria database", "space_group": "Cmcm", "cell": {"a": 3.195, "b": 16.268, "c": 4.491}, "sites": [["Sc", "4c", 0, 0.0976, 0.25], ["Sc", "4c", 0, 0.2914, 0.25], ["Cu", "4c", 0, 0.4617, 0.25], ["N", "4c", 0, 0.6979, 0.25]]}}, "notes_on_the_results": {"notes": ["Through its 2 N, Sc1 shares an edge with 1 Sc, and corners with 8 Sc (Sc–N–Sc 87 to 176°). Through its 4 N, Sc2 shares edges with 5 Sc, and corners with 10 Sc (Sc–N–Sc 93 to 176°). That count leaves out Cu.", "No lower state came from starting with parallel or opposed spins."]}, "run_times": {"relaxation_and_ground_state": ["The learned potential PET-MAD, first guess at the structure, which DFT may not use (8 atoms): 16 s on 4 vCPUs (AMD EPYC).", "r²SCAN single point, 10 runs (8 atoms): from 8 s (336 k-points, light settings) to 21 s (336 k-points, spin-polarised, light settings) on 4 vCPUs (AMD EPYC), summing to 2.4 min.", "r²SCAN single point, 3 runs (16 atoms, spin-polarised, light settings): from 15 s (168 k-points) to 37 s (192 k-points) on 16 vCPUs (AMD EPYC), summing to 69 s.", "r²SCAN relaxation (8 atoms, 336 k-points, 7 steps): 11 s on 16 vCPUs (AMD EPYC).", "r²SCAN single point with band energies (8 atoms, 400 k-points, bands at 319 k-points): 8 s on 16 vCPUs (AMD EPYC).", "Together these used 34 vCPU-minutes."]}}